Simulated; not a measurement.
{"molecule": "CuCl(SMe2)", "what": "The cross section and rate for the ionisation of chloro(dimethyl sulfide)copper by electrons, with its polarisability, in the gas", "formula": "C2H6ClCuS", "ligands": {"SMe2": "dimethyl sulfide"}, "about": "Each species is calculated as one molecule in vacuum, in its lowest form found. Molecules are chosen to fill series, and some have never been made.", "series": ["The ions of Cu(SMe2)X, in the gas", "The ions of CuClL (L neutral), in the gas"], "method": {"structure": "The lowest form found of the neutral, a singlet, from starts that the learned potential OrbMol-v2 proposed. It was relaxed in ωB97X-D3(BJ), in PySCF.", "cross_section": "The binary-encounter-Bethe (BEB) model of Kim and Rudd (Phys. Rev. A 50, 3954), a formula with no fitted constant, on the binding and kinetic energies of Hartree–Fock orbitals from PySCF 2.15.1. Those are in def2-TZVP. The level with the largest share (80%) of the orbital that ωB97X-D3(BJ)'s ion lacks is moved to ωB97M-V's vertical ionisation energy, as is any that lies above that, and the others keep Hartree–Fock's energies, which are often too deep. The rates depend strongly on those levels, so they're rougher than the peak. It's the total over all the ions that a collision gives, but leaves out excitation followed by autoionisation. Orbitals of like energies are listed together. Atoms beyond Ne have that basis uncontracted, and SBKJC core potentials, after Huo and Kim (Chem. Phys. Lett. 319, 576). Ionisation from those cores is left out.", "on_G₀W₀'s_levels": "The same sum, on ωB97X-D3(BJ)'s orbitals in that basis, with their binding energies from PySCF's G₀W₀ (density-fitted, by analytic continuation), and with no level moved. Each estimates a band of the photoelectron spectrum, without spin–orbit coupling, though beyond about 20 eV a real band often breaks up into satellites. Levels that DFT puts deeper than 40 eV only keep DFT's energies, and are marked so. A level's make-up is Löwdin's, in the free atoms' orbitals.", "dipole_and_polarisability": "ωB97M-V without its VV10 term, in PySCF, with all electrons in x2c-TZVPPall and diffuse functions. The polarisability is the electronic part alone, from the dipole in small static fields."}, "checks_against_measurements": ["On 1 measured peak cross section of a transition metal's compound, BEB on Hartree–Fock's levels is off by 0.30 Å² (2.0%), but that is too few to judge. BEB on G₀W₀'s levels is off by 9.7%.", "The rates, and the cross sections away from the peak, aren't checked.", "On 23 measured first photoelectron bands of transition metals' compounds (mostly closed shells), G₀W₀ is off by a mean of 0.25 eV (2.6%) and at most 0.7 eV, which passes the limit of 5% that was set beforehand. Their deeper levels aren't checked.", "On 16 measured polarisabilities (of hydrides, halides, three metallocenes and OsO4), ωB97M-V is off by a mean of 0.31 Å³ (3.6%), which passes the limit of 6% that was set beforehand, as do its trends. It had no case like this one, so this counts as unchecked."], "doubts": ["Some of these results are doubtful; see the notes after them."], "vertical_ionisation_energy_eV": {"ωB97M-V": 8.9, "PBE0-D3(BJ)": 8.68, "r²SCAN-D4": 8.52, "B2GP-PLYP-D3(BJ)": 9.89, "CCSD(T)": 9.27}, "Hartree–Fock_orbitals_[binding_eV,kinetic_eV,electrons]": [[9.9, 40.7, 4, "moved to the ionisation energy"], [10.4, 83.1, 2], [11.1, 39.0, 2], [12.8, 103.4, 2], [13.7, 216.4, 2], [13.7, 256.3, 4], [14.1, 205.4, 2], [14.8, 107.8, 2], [15.1, 46.1, 2], [16.7, 28.0, 2], [17.1, 28.6, 2], [17.9, 25.1, 4], [23.6, 26.3, 2], [26.4, 15.9, 2], [27.2, 34.2, 2], [30.6, 21.9, 2], [92.2, 137.3, 6], [140.8, 72.1, 2], [307.4, 435.9, 4]], "BEB_cross_section_Å²": {"10 eV": 0.329, "12 eV": 1.13, "15 eV": 2.53, "20 eV": 5.25, "30 eV": 9.54, "50 eV": 13.5, "70 eV": 14.6, "100 eV": 14.6, "200 eV": 12.2, "500 eV": 7.62, "1000 eV": 4.77}, "its_peak": {"eV": 82, "Å²": 14.7}, "BEB_rate_coefficient_for_Maxwellian_electrons_m³_per_s": {"kT = 2 eV": {"value": 5.4e-16, "with_the_methods'_highest_and_lowest_ionisation_energies": [3.4e-16, 6.6e-16]}, "kT = 3 eV": {"value": 3.6e-15, "with_the_methods'_highest_and_lowest_ionisation_energies": [2.7e-15, 4.2e-15]}, "kT = 5 eV": {"value": 2.1e-14, "with_the_methods'_highest_and_lowest_ionisation_energies": [1.7e-14, 2.2e-14]}, "kT = 10 eV": {"value": 1e-13, "with_the_methods'_highest_and_lowest_ionisation_energies": [9.1e-14, 1e-13]}}, "on_G₀W₀'s_levels": {"G₀W₀_levels_[binding_eV,kinetic_eV,electrons,make-up]": [[9.0, 150.8, 2, "52% Cu 3d, 24% Cl 3p"], [9.1, 87.2, 4, "74% Cl 3p, 22% Cu 3d"], [9.9, 259.4, 4, "100% Cu 3d"], [10.5, 45.1, 2, "45% S 3p, 38% Cl 3p"], [10.5, 189.4, 2, "75% Cu 3d, 22% Cl 3p"], [10.7, 154.8, 2, "58% Cu 3d, 32% Cl 3p"], [11.8, 90.1, 2, "33% S 3p, 32% Cu 3d"], [13.5, 50.3, 2, "39% S 3p, 22% C 2p"], [14.3, 31.6, 2, "55% C 2p, 22% H 1s"], [15.7, 28.1, 2, "60% C 2p, 36% H 1s"], [16.1, 27.5, 2, "54% C 2p, 24% H 1s"], [16.7, 24.5, 4, "55% C 2p, 27% H 1s"], [21.2, 27.4, 2, "29% S 3s, 24% H 1s"], [22.4, 16.0, 2, "93% Cl 3s"], [24.2, 35.1, 2, "53% C 2s, 35% H 1s"], [26.6, 21.5, 2, "39% S 3s, 31% C 2s"], [78.9, 137.1, 6, "100% Cu 3p", "DFT's"], [122.7, 72.0, 2, "99% Cu 3s", "DFT's"], [281.3, 435.5, 4, "99% C 1s", "DFT's"]], "BEB_cross_section_Å²": {"10 eV": 0.207, "12 eV": 1.01, "15 eV": 2.51, "20 eV": 5.53, "30 eV": 10.3, "50 eV": 14.8, "70 eV": 16.0, "100 eV": 16.1, "200 eV": 13.7, "500 eV": 8.68, "1000 eV": 5.46}, "its_peak": {"eV": 86, "Å²": 16.2}, "BEB_rate_coefficient_for_Maxwellian_electrons_m³_per_s": {"kT = 2 eV": 4.9e-16, "kT = 3 eV": 3.5e-15, "kT = 5 eV": 2.1e-14, "kT = 10 eV": 1.1e-13}, "agreement": "Its first level, at 9.00 eV, is 1% above ωB97M-V's vertical ionisation energy without its spin–orbit shift. Its peak is 10% above that on Hartree–Fock's levels, and its rate at kT = 3 eV is 3% below theirs."}, "in_ωB97M-V": {"dipole_moment_D": 8.54, "mean_polarisability_Å³": 12.7}, "atoms_in_ωB97X-D3(BJ)_Å": "Cu 0.000 0.000 0.000; Cl -0.649 -0.458 -1.941; C -0.372 1.930 2.470; S 0.596 0.472 2.041; C -0.231 -0.771 3.049; H 0.002 2.755 1.864; H -0.229 2.161 3.526; H -1.427 1.770 2.253; H 0.235 -1.730 2.825; H -0.088 -0.535 4.104; H -1.292 -0.819 2.808", "notes_on_the_results": {"doubts": ["ωB97M-V is 0.36 eV from CCSD(T) for the vertical ionisation energy, so the main value is unsure.", "The double hybrid lies 0.99 eV outside the other functionals' range for the vertical ionisation energy. Either side may be wrong, as where one determinant describes a species badly.", "In B2GP-PLYP-D3(BJ), CuCl(SMe2)⁺ at the neutral's structure slid away from the electronic state that it started in."]}, "run_times": ["ωB97X-D3(BJ) relaxations of a neutral species, with its vibrations, and its single points in four functionals and with spin–orbit coupling, and its ions at that structure, its Hartree–Fock orbitals and its dipole in small fields, in PySCF (11 atoms): 1,241 s on 4 vCPUs (AMD EPYC).", "ωB97X-D3(BJ) single points of a neutral and its cation, with the neutral's Hartree–Fock orbitals and G0W0 levels, in PySCF (11 atoms): 168 s on 4 vCPUs (Intel Xeon)."]}